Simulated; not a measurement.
{"formula": "CaZrSe3", "space_group": "Pnma", "property": "electric field gradients and quadrupole couplings", "method": {"name": "r²SCAN+rVV10", "program": "dft", "known_error": "In our tests on 74 crystals, 83 quadrupole couplings of various elements lay typically 10% from the measured ones, and within 25% four times in five, though small ones can be far off."}, "notes": ["The gradients are for atoms at rest. Vzz is the tensor's principal value of largest size. A coupling is the size of eQVzz/h, for the isotope's tabulated quadrupole moment Q (Stone, IAEA, INDC(NDS)-0833, 2021). A site's number counts its element's sites in the structure's order."], "caution": "Some of these results are doubtful; see the notes after them.", "values": {"sites": {"Ca": {"Vzz_1e21_V_per_m2": 0.28, "asymmetry": 0.37, "Vzz_axis": "at 74° to its shortest bond (to Se)", "isotope": "43Ca", "quadrupole_coupling_size_MHz": 0.281, "highest_NQR_line_MHz": 0.059}, "Zr": {"Vzz_1e21_V_per_m2": 3.53, "asymmetry": 0.92, "isotope": "91Zr", "quadrupole_coupling_size_MHz": 15.0, "highest_NQR_line_MHz": 4.03}, "Se1": {"Vzz_1e21_V_per_m2": 1.3, "asymmetry": 0.91}, "Se2": {"Vzz_1e21_V_per_m2": 4.97, "asymmetry": 0.14}, "Se3": {"Vzz_1e21_V_per_m2": -3.68, "asymmetry": 0.66}}}, "structure": {"cell": {"a": 8.746, "b": 3.864, "c": 14.565}, "sites": [["Ca", "4c", 0.101, 0.25, 0.201], ["Zr", "4c", 0.3068, 0.25, 0.9545], ["Se", "4c", 0.0023, 0.25, 0.3945], ["Se", "4c", 0.1749, 0.25, 0.7934], ["Se", "4c", 0.3419, 0.25, 0.543]], "relaxed_in": "r²SCAN+rVV10", "starting_structure": "a calculated one from the Alexandria database"}, "ground_state": {"method": "r²SCAN+rVV10", "program": "dft", "energy_above_hull_meV_per_atom": 65, "magnetic_order": "none"}, "notes_on_the_results": {"notes": ["Where the asymmetry is near 1, Vzz's sign and axis say little.", "The remaining notes are on the crystal's structure and ground state.", "In r²SCAN+rVV10, a gap as narrow as this crystal's is often half the real one, or less."]}, "run_times": {"this_property": ["r²SCAN+rVV10 single point with electric field gradients (20 atoms, 84 k-points): 20 s on 16 vCPUs (Intel Xeon)."]}}